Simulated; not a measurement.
{"property": "binding of a point defect to a dislocation", "host": "SiC", "host_structure": "4H", "dislocation": "basal 90° Shockley partial", "burgers_vector": "1/3⟨1-100⟩, 1.78 Å long", "line": "⟨11-20⟩", "glide_plane": "(0001)", "core": "C core", "form": "glide set, with the single-period reconstruction, which in r²SCAN lies 0.08 eV/Å above the lowest form found", "defect": "Ga in place of Si", "series": ["Substitutes for Si, and its vacancy, at the basal 90° Shockley partial (C core; single period) in 4H-SiC, by defect", "Ga in place of Si at the dislocations of 4H-SiC, by dislocation"], "definition": "The defect's energy in the perfect crystal less that at its best place found at the core, each over the same cell without it, so that a positive value means attraction. The defect is defined by the atoms added and removed, and may take any shape. The main value has the Fermi level at the middle of each method's own gap, and on each side the charge that HSE06 makes stable there, among those found. The cores' own bands keep their filling.", "cell": "A periodic cell of 896 atoms, 12.3 Å long along the line, has two straight dislocations of opposite sign, joined by a ribbon of single Shockley stacking fault. Each lies 19 Å from the nearest other, and the cell was strained to cancel its mean stress, except along the line. The two cores are chemically unlike. One dislocation takes the defect.", "method": "Plane-wave PAW DFT in our DFT code, at 0 K, with no vibrations or spin–orbit coupling. Every run has a cutoff of 330 eV (the middle of its fade, and below the program's default for many elements) and Gaussian smearing of 0.01 eV. r²SCAN relaxed the structures, at its own lattice. The values in HSE06 and a dielectric-dependent r²SCAN hybrid (15.1% exact exchange, which is 1/ε∞ in r²SCAN) are single points on those. Each supercell's energy follows our DFT code's search for lower electronic states, magnetic ones included. The reference is a perfect supercell of 896 atoms with the same length along the line. Forces are under 0.02 eV/Å, at the k-point (¼, ¼, ¼). Charged cells have Kumagai and Oba's correction, with r²SCAN's static permittivity (a mean of 10.0), and the two cells are aligned by the potential at the atoms farthest from the cores. A charge counts only where our own test finds its carriers bound to the defect, and not spread through the cell or along a core. A carrier that only a hybrid's own relaxation would trap is missed.", "search": "At the core the learned potential PET-MAD made 56 relaxations, from unlike sites and from random leaps. At each charge of the main search another learned potential relaxed 33 starts. DFT relaxed 14 structures: the lowest of those and some sites picked for their strain or bonding, and at other charges its own lowest and some with a bond opened. The perfect crystal was searched likewise, with 6 in DFT.", "known_errors": "This kind of calculation missed its small check against measurements. In Si, r²SCAN binds neutral O 44% and neutral B 90% more strongly than measured, and neutral Au 53% more weakly, though measurements average over sites. A weaker check of sites, mostly against images of nitride alloys, passed with 9 of 10: in eight cases in GaN, AlN and diamond (four from one experiment) r²SCAN puts the solute on the observed side of the core, as its size alone would, and in GaN it picks the dislocation that gathers more Al, but not the one that gathers more Mg. Binding energies in other hosts, and the charge levels, are unchecked. In 15 repeats, a cell with 1.8 times the atoms changed r²SCAN's binding by 0.025 eV (3%) on average, and by up to 0.08 eV (20%) for a charged dopant in GaAs. In 5, a longer line changed it by 0.016 eV (1%) on average. In 29 random cases, two searches from different seeds, one twice as wide and neither with exchanges of atoms, gave main values within 0.05 eV in 25. For a vacancy and an interstitial in SiC they differed by 0.6 and 0.7 eV (19 and 66%). In 6 cases the energy at some charge differed by over 0.1 eV, so the other charges and the levels are less sure. On 67 bindings in 14 semiconductors, r²SCAN in VASP differed by 0.024 eV (2%) on average, and at most by 0.18 eV (43%), for Cu in InP. That leaves out five in which VASP ended in another spin state, and those in which it gave no value. In 58 tests of r²SCAN, PBEsol and RPBE on small cells, these settings gave forces within 0.5% of those at 600 eV with the default cores.", "charge": {"at_the_core": -1, "in_the_perfect_crystal": -1}, "binding_energy_eV": {"r²SCAN": 0.49, "HSE06": 0.5, "dielectric-dependent r²SCAN hybrid": 0.51}, "agreement": "All find attraction. They span 0.02 eV, or 4% of their mean size.", "by_charge": {"+1": {"r²SCAN at the core": "leaves holes in a band", "r²SCAN in the perfect crystal": "leaves holes in a band"}, "0": {"r²SCAN at the core": "4 C at 2.01–2.08 Å, 1.0 μB", "r²SCAN in the perfect crystal": "4 C at 1.99–2.01 Å, 1.0 μB", "binding_eV": {"r²SCAN": 0.81, "HSE06": 1.07}}, "−1": {"r²SCAN at the core": "4 C at 2.00–2.07 Å, 0.0 μB", "r²SCAN in the perfect crystal": "4 C at 2.00 Å, 0.0 μB", "binding_eV": {"r²SCAN": 0.49, "HSE06": 0.5}}}, "charge_levels": {"about": "Transitions between the charges that count, in eV above the perfect crystal's valence edge, so with no shallow, hydrogen-like ones. HSE06 has only the charges that r²SCAN makes stable in or near its gap, at the core or in the crystal. The core's are given only within the window in which the clean core stays neutral, as judged by the clean array's bands and by opening a bond to trap two carriers.", "r²SCAN": {"crystal's_gap": 2.61, "in_the_perfect_crystal": {"0/−1": 0.13}, "window": [0.51, 2.07], "at_the_core": "none found", "binding_eV_with_the_Fermi_level_at_the_window's_ends": [0.49, 0.49]}, "HSE06": {"crystal's_gap": 3.14, "in_the_perfect_crystal": {"0/−1": 0.17}, "window": [0.51, 2.61], "at_the_core": {"0/−1": 0.75}, "binding_eV_with_the_Fermi_level_at_the_window's_ends": [0.73, 0.5]}}, "by_place": {"about": "r²SCAN's binding at each unlike place that it relaxed, with the charge −1 there and in the perfect crystal. The crystal has hexagonal and cubic sites, and the reference is the lower, so a place of the other sort includes their difference.", "columns": ["x from the core's middle (Å)", "y", "the clean site's volume (% over the crystal's)", "nearest atoms", "binding (eV)"], "rows": [[0.4, 3.1, 6.3, "4 C at 2.00–2.07 Å", 0.49], [-2.4, 3.2, 3.5, "4 C at 2.02–2.04 Å", 0.31], [1.6, 0.6, 2.7, "4 C at 1.93–2.09 Å", 0.24], [-1.7, 0.7, 2.1, "4 C at 1.93–2.13 Å", 0.22], [-5.8, -9.4, 0.3, "4 C at 1.99 Å", -0.07, "between the dislocations"], [1.2, -1.9, -5.9, "4 C at 1.95–2.01 Å", -0.37]]}, "structures_in_r²SCAN": {"about": "Of the main states. Atoms are given in Å from the guest, with z along the line, and at the core y normal to (0001). The crystal's nearest neighbours are 1.89 Å apart. A Löwdin charge depends on its basis, and suits only a comparison of the two places.", "clean_core": {"period_ang": 3.08, "in_6.16_ang_of_line": {"rings_of_3_4_5_or_7_atoms": {"5": 2, "7": 6}, "atoms_without_their_four_usual_neighbours": {"C bonded to 1 C and 3 Si": 4}}, "shortest_and_longest_bonds_ang": {"Si–C": [1.82, 1.99], "C–C": [1.72, 1.72]}, "least_and_greatest_bond_angle_deg": [96, 134]}, "at_the_core": {"ang_from_the_core's_middle": 3.1, "side": "away from the extra half-plane (stretched)", "clean_site's_Voronoi_volume_percent_over_the_crystal's": 6.3, "clean_site's_neighbours": {"C": 4}, "electron's_potential_energy_at_the_clean_site_over_the_far_atoms'_eV": -0.33, "nearest_atoms": "4 C at 2.00–2.07 Å", "ang_off_its_site": 0.02, "host_atoms_that_moved_over_0.3_bonds": 0, "Lowdin_charge_e": 0.54, "moment_added_to_the_cell_muB": 0.0, "charge_correction_eV": 0.07, "atoms": ["Ga 0.00 0.00 0.00", "C 1.03 -0.64 -1.59", "C -0.01 2.05 -0.05", "C 1.05 -0.64 1.66", "C -1.97 -0.62 -0.20", "Si 1.18 -2.49 -1.28", "Si 0.03 -0.01 3.06", "Si -2.77 0.07 1.34", "Si 0.03 -0.01 -3.09", "Si -0.90 2.61 1.47", "Si 2.76 0.07 -1.52", "Si 1.77 2.62 -0.03", "Si -0.90 2.61 -1.59", "Si 2.77 0.07 1.58", "Si -2.07 -2.48 -0.41", "Si -2.78 0.07 -1.72", "C 0.37 -3.26 0.37", "Si 1.18 -2.50 1.82"]}, "in_the_perfect_crystal": {"nearest_atoms": "4 C at 2.00 Å", "ang_off_its_site": 0.0, "host_atoms_that_moved_over_0.3_bonds": 0, "Lowdin_charge_e": 0.53, "moment_added_to_the_cell_muB": 0.0, "charge_correction_eV": 0.07, "atoms": ["Ga 0.00 0.00 0.00", "C -0.94 -0.67 1.63", "C -0.94 -0.67 -1.63", "C 1.88 -0.67 0.00", "C 0.00 2.00 0.00", "Si -0.02 -0.01 -3.08", "Si -0.02 -0.01 3.08", "Si 2.68 -0.01 1.53", "Si 2.68 -0.01 -1.53", "Si -2.66 -0.01 -1.55", "Si -2.66 -0.01 1.55", "Si 1.77 2.53 0.00", "Si -0.88 2.53 1.53", "Si -0.88 2.53 -1.53", "Si 1.79 -2.51 0.00", "Si -0.90 -2.51 -1.55", "Si -0.90 -2.52 1.55"]}}, "run_times": ["r²SCAN relaxation of the host alone in the dipole's cell, with a search for lower electronic states, in our DFT code (896 atoms): 529 s on 32 vCPUs (AMD EPYC).", "a search of a defect's sites and shapes, with the learned potential PET-MAD, 2 runs (896 atoms): 181 to 269 s each on 16 vCPUs (AMD EPYC).", "r²SCAN relaxation of the defect in the dipole's cell, with a search for lower electronic states, in our DFT code, 14 runs (896 atoms): 34 to 162 s each on one H100.", "relaxations with a learned potential, and not DFT, 6 runs (896 atoms): 7 to 9 s each on one shared H100.", "HSE06 single point of the defect in the dipole's cell, with a search for lower electronic states, in our DFT code, 2 runs (896 atoms): 68 to 69 s each on one H100.", "HSE06 single point of the host alone in the dipole's cell, with a search for lower electronic states, in our DFT code (896 atoms): 61 s on one H200.", "r²SCAN relaxation of carriers that the clean core traps, in the dipole's cell, with a search for lower electronic states, in our DFT code, 2 runs (896 atoms): 3,020 to 3,118 s each on 32 vCPUs (AMD EPYC).", "dielectric-dependent r²SCAN hybrid single point of the defect in the dipole's cell, with a search for lower electronic states, in our DFT code (896 atoms): 94 s on one H100.", "dielectric-dependent r²SCAN hybrid single point of the host alone in the dipole's cell, with a search for lower electronic states, in our DFT code (896 atoms): 83 s on one H100.", "r²SCAN relaxation of the host alone in the perfect supercell, with a search for lower electronic states, in our DFT code (896 atoms): 455 s on 32 vCPUs (AMD EPYC).", "r²SCAN relaxation of the defect in the perfect supercell, with a search for lower electronic states, in our DFT code, 2 runs (896 atoms): 1,855 to 2,460 s each on 32 vCPUs (Intel Xeon).", "r²SCAN relaxation of the defect in the perfect supercell, with a search for lower electronic states, in our DFT code, 4 runs (896 atoms): 49 to 70 s each on one H100.", "HSE06 single point of the defect in the perfect supercell, with a search for lower electronic states, in our DFT code, 2 runs (896 atoms): 63 to 111 s each on one H100.", "HSE06 single point of the host alone in the perfect supercell, with a search for lower electronic states, in our DFT code (896 atoms): 61 s on one H200.", "dielectric-dependent r²SCAN hybrid single point of the defect in the perfect supercell, with a search for lower electronic states, in our DFT code (896 atoms): 88 s on one H100.", "dielectric-dependent r²SCAN hybrid single point of the host alone in the perfect supercell, with a search for lower electronic states, in our DFT code (896 atoms): 88 s on one H100."]}